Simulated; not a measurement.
{"formula": "Zr5Si4", "space_group": "P6_3/mcm", "property": "orbital make-up of the electronic states", "method": {"name": "r²SCAN, with Löwdin's projections of the states", "program": "our DFT code", "known_error": "In our tests on 61 crystals, our DFT code and VASP agreed within 0.05 eV on a centre and 1 point on a share nine times in ten, but another choice of orbitals often changes a share by 10 to 60% of itself, and typically moves a centre by 0.1 eV, or by 0.3 for an early metal's d and 0.7 for a metal's p."}, "notes": ["Our DFT code projects the states on free atoms' orbitals, made orthogonal by Löwdin's method, and our own script averages over energy, so counts and shares are approximate.", "A shell's centre is the mean energy of the middle 80% of its filled states, over all its element's atoms, and its marks are the means around their 10% and 90% points. Its count includes its share of the bonds, so a formally empty shell has one too.", "Energies are from the Fermi level, and states are counted down to −17 eV. A shell may have gaps between its marks, so its centre is a mean and needn't be a level. Weight in a distant band can pull a mark far out, and the centre too.", "Densities of states are of both spins, and are converged to about 5%, except beside narrow peaks and in dips. Those at the Fermi level are averaged over about 0.1 eV, so beside a steep edge they take in its tail.", "The rest of the states lies in shells that aren't named, such as most elements' outer s, or in no orbital, as between the atoms. Most metals' empty p shells aren't projected on, so their neighbours' counts and shares take in part of that weight."], "caution": "The crystal's structure or ground state is in some doubt; see the notes after the results.", "structure": {"cell": {"a": 8.221, "c": 5.653}, "sites": [["Zr", "4d", "1/3", "2/3", 0], ["Zr", "6g", 0.2696, 0, 0.25], ["Si", "2b", 0, 0, 0], ["Si", "6g", 0.6073, 0, 0.25]], "relaxed_in": "r²SCAN", "starting_structure": "a calculated one from the Alexandria database"}, "values": {"filled_shells": {"Zr 4d": {"electrons_per_atom": 3.2, "centre_eV": -1.98, "lower_mark_eV": -5.9, "upper_mark_eV": -0.4}, "Si 3p": {"electrons_per_atom": 2.9, "centre_eV": -2.68, "lower_mark_eV": -4.9, "upper_mark_eV": -1.0}}, "states_at_the_fermi_level_per_eV_per_atom": 0.42, "mean_states_per_eV_per_atom_in_ranges_from_the_fermi_level": {"−1.5 to 0 eV": 0.75, "−0.3 to 0 eV": 0.49, "0 to 0.3 eV": 0.39, "0 to 1.5 eV": 0.39}, "shares_at_the_fermi_level_percent": {"Zr 4d": 79, "Si 3p": 15, "the rest": 6}, "states_at_the_fermi_level_per_eV_per_atom_of_its_element": {"Zr 4d": 0.6, "Si 3p": 0.14}}, "ground_state": {"method": "r²SCAN", "program": "our DFT code", "energy_above_hull_meV_per_atom": 94, "magnetic_order": "none"}, "notes_on_the_results": {"notes": ["Within 1.5 eV of the Fermi level the density of states, per eV and atom and averaged over about 0.1 eV, is highest (0.94) at −0.40 eV. It stays above half of that from −1.53 to −0.12 eV, which reaches beyond those 1.5 eV. Within 1.5 eV of the Fermi level it is lowest (0.26) at +0.75 eV.", "The remaining notes are on the crystal's structure and ground state.", "Another structure of this formula, one from the Materials Project in space group P4_12_12, lies 94 meV per atom below the crystal."]}, "run_times": {"this_property": ["Our DFT code, r²SCAN single point with density of states (18 atoms, 175 k-points, 972-point k-mesh for the density of states): 25 s on 16 vCPUs (AMD EPYC)."]}}